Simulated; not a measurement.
{"formula": "HfGeSe4", "space_group": "Cmc2_1", "property": "electric field gradients and quadrupole couplings", "method": {"name": "r²SCAN+rVV10", "program": "dft", "known_error": "In our tests on 74 crystals, 83 quadrupole couplings of various elements lay typically 10% from the measured ones, and within 25% four times in five, though small ones can be far off."}, "notes": ["The gradients are for atoms at rest. Vzz is the tensor's principal value of largest size. A coupling is the size of eQVzz/h, for the isotope's tabulated quadrupole moment Q (Stone, IAEA, INDC(NDS)-0833, 2021). A site's number counts its element's sites in the structure's order.", "Spin–orbit coupling is left out, which can move the gradients at and beside Hf. In our tests it moved some heavy elements' by next to nothing, and Bi's in Bi₂Se₃ by over half."], "caution": "The crystal's structure or ground state is in some doubt; see the notes after the results.", "values": {"sites": {"Hf": {"Vzz_1e21_V_per_m2": -6.58, "asymmetry": 0.36, "isotope": "177Hf", "quadrupole_coupling_size_MHz": 536, "highest_NQR_line_MHz": 113}, "Ge": {"Vzz_1e21_V_per_m2": -13.8, "asymmetry": 0.14, "Vzz_axis": "at 58° to its shortest bond (to Se)", "isotope": "73Ge", "quadrupole_coupling_size_MHz": 65.3, "highest_NQR_line_MHz": 10.9}, "Se1": {"Vzz_1e21_V_per_m2": -20.2, "asymmetry": 0.64}, "Se2": {"Vzz_1e21_V_per_m2": 17.4, "asymmetry": 0.09}, "Se3": {"Vzz_1e21_V_per_m2": 45.2, "asymmetry": 0.03}, "Se4": {"Vzz_1e21_V_per_m2": 53.1, "asymmetry": 0.02}}}, "structure": {"cell": {"a": 3.718, "b": 15.115, "c": 10.38}, "sites": [["Hf", "4a", 0, 0.1521, 0], ["Ge", "4a", 0, 0.2776, 0.2006], ["Se", "4a", 0, 0.1173, 0.7328], ["Se", "4a", 0, 0.2261, 0.4256], ["Se", "4a", 0, 0.4032, 0.6777], ["Se", "4a", 0, 0.4791, 0.4787]], "relaxed_in": "r²SCAN+rVV10", "starting_structure": "a calculated one from the Alexandria database"}, "ground_state": {"method": "r²SCAN+rVV10", "program": "dft", "energy_above_hull_meV_per_atom": 47, "magnetic_order": "none"}, "notes_on_the_results": {"notes": ["Among the atoms of Ge, Vzz lies along 2 different directions.", "By Löwdin's projections, Ge's p orbital along the axis of Vzz holds 0.93 electrons, and the two across it 0.67 each on average. These counts move charge from anions to cations, so they compare only between sites with like neighbours, and to about 0.03 electron. In our tests such counts followed large changes of a gradient, but not always those of about 10%.", "The remaining notes are on the crystal's structure and ground state.", "At its size, the gap in r²SCAN+rVV10 is typically 20 to 40% too narrow, by our tests, and can be under half the real one."]}, "run_times": {"this_property": ["r²SCAN+rVV10 single point with electric field gradients (12 atoms, 144 k-points): 56 s on 4 vCPUs (AMD EPYC).", "r²SCAN+rVV10 single point (12 atoms, 144 k-points): 72 s on 4 vCPUs (AMD EPYC).", "Together these used 8.5 vCPU-minutes."]}}